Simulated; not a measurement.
{"formula": "KSnCl3", "space_group": "R3c", "property": "orbital make-up of the electronic states", "method": {"name": "r²SCAN+rVV10, with Löwdin's projections of the states", "program": "our DFT code", "known_error": "In our tests on 61 crystals, our DFT code and VASP agreed within 0.05 eV on a centre and 1 point on a share nine times in ten, but another choice of orbitals often changes a share by 10 to 60% of itself, and typically moves a centre by 0.1 eV, or by 0.3 for an early metal's d and 0.7 for a metal's p."}, "notes": ["Our DFT code projects the states on free atoms' orbitals, made orthogonal by Löwdin's method, and our own script averages over energy, so counts and shares are approximate.", "A shell's centre is the mean energy of the middle 80% of its filled states, over all its element's atoms, and its marks are the means around their 10% and 90% points. Its count includes its share of the bonds, so a formally empty shell has one too.", "Energies are from the valence-band top, and states are counted down to −17 eV. A shell may have gaps between its marks, so its centre is a mean and needn't be a level. Weight in a distant band can pull a mark far out, and the centre too.", "The shares of the highest filled and the lowest empty state are means over any states that are degenerate with them. Those within 0.3 eV can differ, since a flatter band nearby can outweigh that state.", "The rest of the states lies in shells that aren't named, such as most elements' outer s, or in no orbital, as between the atoms. Most metals' empty p shells aren't projected on, so their neighbours' counts and shares take in part of that weight.", "These states are calculated without spin–orbit coupling, which would split Sn 5p.", "The remaining notes are on the crystal's structure and ground state.", "The gap of a halide in r²SCAN+rVV10 is typically 25 to 35% too narrow, by our tests.", "With spin–orbit coupling a gap in r²SCAN+rVV10 is usually too narrow, so it needn't be nearer the real one than the gap without."], "caution": "The crystal's structure or ground state is in some doubt; see the notes after the results.", "values": {"filled_shells": {"K 3p": {"electrons_per_atom": 6.0, "centre_eV": -12.49, "lower_mark_eV": -12.5, "upper_mark_eV": -12.4}, "Sn 5s": {"electrons_per_atom": 1.9, "centre_eV": -4.41, "lower_mark_eV": -8.2, "upper_mark_eV": -0.3}, "Sn 5p": {"electrons_per_atom": 1.5, "centre_eV": null, "lower_mark_eV": null, "upper_mark_eV": -0.7}, "Cl 3p": {"electrons_per_atom": 5.5, "centre_eV": -2.34, "lower_mark_eV": -4.0, "upper_mark_eV": -1.2}}, "shares_within_0.3_eV_of_the_valence_band_top_percent": {"Cl 3p": 52, "Sn 5s": 32, "Sn 5p": 15, "the rest": 2}, "shares_within_0.3_eV_of_the_conduction_band_bottom_percent": {"Sn 5p": 72, "Cl 3p": 11, "Sn 5s": 1, "the rest": 16}, "shares_of_the_highest_filled_state_percent": {"Cl 3p": 45, "Sn 5s": 32, "Sn 5p": 22, "the rest": 1}, "shares_of_the_lowest_empty_state_percent": {"Sn 5p": 81, "Cl 3p": 8, "the rest": 12}}, "structure": {"cell": {"a": 8.018, "c": 16.477}, "sites": [["K", "6a", 0, 0, 0], ["Sn", "6a", 0, 0, 0.244], ["Cl", "18b", 0.0834, 0.4, 0.3168]], "relaxed_in": "r²SCAN+rVV10", "starting_structure": "a calculated one, made by putting other elements into a structure from the Materials Project or the Crystallography Open Database and relaxing it with the learned potential PET-OMat"}, "ground_state": {"method": "r²SCAN+rVV10", "program": "our DFT code", "energy_above_hull_meV_per_atom": 26, "magnetic_order": "none"}, "notes_on_the_results": {"notes": ["Part of Sn 5p lies far down, among the s bands, which pull its lower mark down to −14.7 eV, and can pull its centre too, which comes out at −4.51 eV, so neither is given as a value.", "The highest energy at which K 3p holds most of the states is −12.41 eV, and the next band begins 5.50 eV above that.", "The remaining notes are on the crystal's structure and ground state.", "The crystal's relaxation moved far from the starting structure.", "Another structure of this formula, one built by analogy in space group Pnma, lies 24 meV per atom below the crystal."]}, "run_times": {"this_property": ["Our DFT code, r²SCAN+rVV10 single point with density of states (10 atoms, 4×4×4 k-mesh, 9×9×9 k-mesh for the density of states): 31 s on 16 vCPUs (Intel Xeon)."]}}